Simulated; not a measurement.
{"material": "amorphous SiO₂/largely crystalline HfO₂ with an oxide layer of 50% Dy and 50% Pr", "family": "dipole layers between amorphous silica and largely crystalline hafnia", "design": {"dopant": "Pr", "codopant": "Dy", "share": 50}, "added_cations_1e14_per_cm2": {"Dy": 3.63, "Pr": 3.63}, "method": "Learned potentials made this structure. NEP89 quenched the two films, and PET-MAD relaxed them, and then, with every mass set to 25 u, melted the middle of the stack at 5000 K, held it at 3200 K for 4.5 ps, cooled it to 1400 K in 9 ps and then to 100 K, and relaxed it. r²SCAN in our DFT code at 500 eV (PAW, Γ point, dipole correction) then relaxed it for up to 12 steps, towards 0.12 eV/Å. Atoms tagged 0 stayed where the potentials put them, and those tagged 2 moved as one body. The undoped stacks' and crystalline oxides' values were calculated beforehand in our DFT code, with the same PAW files. A threshold shift is the vacuum step of a blank, which is the same stack with a layer of HfO₂, less this stack's. The learned potential is poor for open 4f shells, so it melted Y in place of Dy, and only the DFT relaxation tells the two apart. There Dy is trivalent, with its 4f electrons held in the core, so their levels are left out of the gap. The learned potential is poor for open 4f shells, so it melted La in place of Pr, and only the DFT relaxation tells the two apart. There Pr is trivalent, with its 4f electrons held in the core, so their levels are left out of the gap.", "check_against_measurements": "This method missed its check: for six elements, differences between mean shifts were 0.32 V off, where 0.25 was allowed and predicting no change gives 0.44. That supports a large change's direction, and not its size. The other quantities are unchecked. Measured with Dy alone, in other stacks: about −0.25 V from a 1 nm cap, of which an unknown share reached the interface (Van Elshocht et al., Journal of Vacuum Science and Technology B 27, 209, 2009). No measured shift was compared for Pr.", "limits": "There is no silicon channel, gate metal or fixed charge, and the layer was put at the interface by hand. The potentials have no explicit long-range electrostatics. PET-MAD's energies favour large dipoles more than r²SCAN's do, so it probably exaggerates differences between layers. The slab's free faces can set its gap. The melt's height is fixed by an assumed volume for each oxide, which the added thickness mostly repeats.", "note": "This is one small glass. Its step scatters from glass to glass by 0.6 to 1.2 V, depending on the layer, so only the mean of many is a prediction. A state's shares are as our DFT code divides it among the atoms, and another division would give other shares.", "caution": "Some of these results are doubtful; see the notes after them.", "zero_of_the_shifts": "The blank only adds HfO₂ to HfO₂, which should shift nothing, yet its vacuum step lies 0.26 ± 0.05 V from that of the stack with no layer, for an unknown cause. So the zero of these shifts is unsure by about that much, and those from the blank were mostly more negative than the measured ones.", "threshold_shift_of_all_cells_V": {"mean": -0.549, "standard_error": 0.068, "cells": 128, "mean_from_the_stack_with_no_layer": -0.284}, "r2SCAN": {"vacuum_step_hafnia_less_silica_eV": -1.652, "slab_gap_eV": 3.555, "highest_filled_state_shares": {"O": 0.94, "Si": 0.01, "Hf": 0.02, "Pr": 0.02, "Dy": 0.0}, "lowest_empty_state_shares": {"O": 0.4, "Si": 0.0, "Hf": 0.6, "Pr": 0.0, "Dy": 0.0}, "threshold_shift_V": -0.276, "largest_force_left_eV_per_angstrom": 1.349, "dopants": {"Dy": {"effective_coordination_number": 4.97, "oxygen_bond_angstrom": 2.23, "share_of_its_oxygens_on_Si": 0.65, "share_of_its_oxygens_on_Hf": 0.5}, "Pr": {"effective_coordination_number": 5.46, "oxygen_bond_angstrom": 2.424, "share_of_its_oxygens_on_Si": 0.76, "share_of_its_oxygens_on_Hf": 0.43}}, "Si_O_Si_bridges": 38, "oxygens_on_one_Si": 21, "O_O_bonds": 0}, "structure_from_the_learned_potentials": {"cell_angstrom": [10.5, 10.5, 29.0], "elements": "O O O O Si O O Si Si Si O O Si O O O O Si Si O O O O O Si Si O Si O O O O O Si Si Si O Si Si Si Si O O O O O O Si O O O O O O O O O O Si Si Si O O Si O O Si O O O Si O O O O O Hf O O Hf O O O O Hf O O O O O O O Hf O Hf O Hf O O Hf O O Hf Hf Hf Hf O Hf Hf O O Hf O O Hf O O O O O O Hf Hf O Hf O O O O O Hf Hf Hf O O Hf O Hf O O Hf O O O Pr O Dy O O Pr O O O O Pr Dy Pr O O Dy O O O Dy", "tags": "10110100000110001001000101100101011111111000110110010101111011101001000121111222212212211111221112221112111221121212212121112112121222221221122211111111111111111111", "positions_angstrom": [[2.331, 10.472, 9.586], [8.428, 9.501, 7.25], [1.324, 2.425, 9.359], [4.969, 0.868, 16.569], [6.46, 1.243, 5.774], [9.997, 5.461, 13.816], [7.334, 5.438, 5.491], [0.918, 10.482, 6.288], [5.293, 10.36, 8.018], [8.407, 6.592, 5.949], [3.147, 2.494, 5.857], [8.766, 7.404, 12.68], [6.915, 9.815, 10.445], [2.041, 4.934, 5.827], [6.105, 4.55, 7.74], [6.341, 0.931, 7.366], [5.599, 10.412, 9.624], [0.314, 2.493, 8.1], [7.405, 8.448, 7.946], [0.46, 0.596, 11.161], [0.814, 1.424, 7.01], [8.409, 8.034, 5.118], [5.873, 8.886, 7.557], [4.696, 5.784, 9.275], [0.693, 5.272, 6.694], [9.487, 0.881, 15.055], [6.275, 3.169, 12.514], [3.574, 0.929, 5.902], [9.287, 2.164, 8.494], [4.975, 3.438, 10.201], [3.861, 0.274, 7.378], [1.577, 3.706, 13.17], [2.281, 0.068, 5.39], [1.863, 9.115, 8.85], [2.062, 6.808, 16.327], [5.35, 3.995, 13.584], [7.928, 0.587, 15.226], [0.906, 6.529, 9.503], [8.636, 1.902, 9.996], [8.834, 6.586, 14.083], [1.713, 1.252, 10.447], [7.872, 6.982, 7.441], [10.147, 10.115, 5.339], [5.003, 0.852, 5.104], [8.222, 0.339, 10.38], [0.78, 8.185, 9.716], [0.218, 3.897, 7.359], [6.442, 3.586, 10.958], [2.332, 1.097, 13.949], [9.927, 5.966, 5.924], [1.153, 6.205, 7.922], [6.662, 9.197, 11.879], [7.592, 0.254, 5.113], [3.19, 8.114, 8.83], [3.555, 4.084, 7.867], [7.177, 2.598, 9.934], [2.295, 6.165, 10.325], [8.671, 7.184, 15.587], [2.599, 2.408, 13.072], [6.264, 4.364, 6.109], [3.73, 6.913, 9.868], [9.39, 2.729, 11.133], [10.226, 5.818, 10.258], [4.898, 4.13, 8.781], [2.748, 1.957, 11.495], [6.743, 2.852, 5.659], [3.355, 4.049, 6.242], [3.998, 3.065, 13.746], [0.94, 9.397, 7.492], [4.732, 4.597, 5.553], [8.635, 9.6, 5.641], [7.479, 8.504, 9.563], [4.41, 9.458, 22.081], [10.284, 0.56, 16.506], [10.448, 6.21, 19.043], [8.412, 4.273, 20.258], [0.527, 3.899, 15.069], [7.179, 0.712, 23.841], [1.882, 9.456, 21.875], [0.639, 2.458, 23.463], [7.179, 7.714, 23.852], [9.852, 4.648, 16.536], [7.179, 4.207, 23.847], [4.736, 4.212, 23.889], [4.336, 0.473, 18.399], [4.736, 7.706, 23.892], [4.415, 2.46, 22.076], [3.51, 2.32, 18.372], [8.65, 2.449, 18.349], [2.017, 5.596, 15.261], [5.989, 3.992, 19.404], [5.26, 6.935, 19.432], [5.884, 2.459, 23.47], [9.658, 9.458, 22.084], [6.797, 5.817, 19.758], [0.009, 9.198, 18.9], [7.169, 2.51, 19.791], [4.737, 0.711, 23.892], [7.13, 5.967, 21.892], [5.883, 9.458, 23.473], [7.974, 7.713, 20.098], [3.301, 7.799, 15.891], [9.653, 0.564, 18.402], [0.634, 5.959, 23.466], [2.151, 2.515, 19.77], [4.549, 7.44, 17.613], [5.561, 9.228, 18.285], [3.296, 7.708, 22.361], [5.879, 5.959, 23.473], [0.847, 3.871, 19.108], [5.954, 0.888, 19.588], [8.543, 7.71, 22.374], [6.06, 7.731, 16.16], [7.129, 9.46, 21.888], [1.774, 9.543, 19.72], [4.413, 5.961, 22.073], [9.992, 4.212, 23.894], [8.114, 9.651, 17.923], [1.932, 7.712, 23.839], [3.145, 0.608, 20.27], [9.659, 5.962, 22.08], [1.827, 5.86, 19.691], [7.065, 9.492, 19.707], [2.567, 7.705, 20.191], [3.299, 4.21, 22.358], [5.106, 5.581, 17.038], [0.772, 1.042, 19.446], [1.886, 2.461, 21.875], [2.907, 9.563, 18.075], [1.933, 4.206, 23.832], [6.809, 5.863, 16.021], [3.301, 0.709, 22.358], [8.547, 4.211, 22.372], [9.992, 0.71, 23.892], [9.662, 2.462, 22.08], [0.638, 9.456, 23.465], [3.047, 4.319, 20.292], [8.55, 0.71, 22.37], [1.932, 0.707, 23.829], [2.623, 6.285, 17.822], [9.556, 4.39, 18.423], [1.883, 5.965, 21.879], [9.99, 7.707, 23.896], [7.135, 2.464, 21.886], [3.956, 3.429, 16.402], [1.555, 8.26, 13.241], [9.459, 7.647, 17.688], [4.325, 7.431, 11.269], [7.827, 5.807, 17.923], [1.773, 9.796, 15.131], [7.184, 5.044, 11.044], [0.766, 7.736, 16.455], [10.168, 10.236, 14.11], [5.956, 4.088, 15.094], [10.202, 9.231, 12.04], [6.57, 9.914, 16.229], [2.57, 6.297, 12.944], [7.328, 5.9, 13.981], [4.874, 5.457, 13.039], [9.337, 4.69, 11.77], [9.82, 2.388, 14.606], [8.405, 0.556, 20.209], [1.844, 2.987, 16.137], [6.402, 6.962, 12.045]]}, "structure_after_r2SCAN": {"cell_angstrom": [10.5, 10.5, 29.0], "elements": "O O O O Si O O Si Si Si O O Si O O O O Si Si O O O O O Si Si O Si O O O O O Si Si Si O Si Si Si Si O O O O O O Si O O O O O O O O O O Si Si Si O O Si O O Si O O O Si O O O O O Hf O O Hf O O O O Hf O O O O O O O Hf O Hf O Hf O O Hf O O Hf Hf Hf Hf O Hf Hf O O Hf O O Hf O O O O O O Hf Hf O Hf O O O O O Hf Hf Hf O O Hf O Hf O O Hf O O O Pr O Dy O O Pr O O O O Pr Dy Pr O O Dy O O O Dy", "tags": "10110100000110001001000101100101011111111000110110010101111011101001000121111222212212211111221112221112111221121212212121112112121222221221122211111111111111111111", "positions_angstrom": [[2.314, 10.366, 9.637], [8.428, 9.501, 7.25], [1.393, 2.454, 9.297], [4.499, 0.647, 16.4], [6.46, 1.243, 5.774], [9.12, 5.1, 13.802], [7.334, 5.438, 5.491], [0.918, 10.482, 6.288], [5.293, 10.36, 8.018], [8.407, 6.592, 5.949], [3.147, 2.494, 5.857], [8.507, 7.173, 12.448], [6.755, 9.695, 10.476], [2.041, 4.934, 5.827], [6.105, 4.55, 7.74], [6.341, 0.931, 7.366], [5.512, 10.359, 9.627], [0.314, 2.493, 8.1], [7.405, 8.448, 7.946], [-0.086, 0.506, 10.311], [0.814, 1.424, 7.01], [8.409, 8.034, 5.118], [5.873, 8.886, 7.557], [4.694, 5.728, 9.486], [0.693, 5.272, 6.694], [8.946, 0.73, 14.75], [5.943, 2.819, 12.4], [3.574, 0.929, 5.902], [9.287, 2.164, 8.494], [5.015, 3.168, 10.017], [3.861, 0.274, 7.378], [1.143, 3.697, 13.018], [2.281, 0.068, 5.39], [1.813, 9.053, 8.842], [1.348, 6.728, 16.028], [4.956, 3.743, 13.315], [7.388, 0.44, 14.938], [0.802, 6.489, 9.473], [8.825, 1.621, 10.075], [8.219, 6.466, 13.88], [1.448, 1.128, 10.27], [7.872, 6.982, 7.441], [10.147, 10.115, 5.339], [5.003, 0.852, 5.104], [8.123, 0.108, 10.505], [0.705, 8.139, 9.685], [0.218, 3.897, 7.359], [6.421, 3.223, 10.898], [1.72, 1.194, 14.117], [9.927, 5.966, 5.924], [1.153, 6.205, 7.922], [6.416, 8.974, 11.835], [7.592, 0.254, 5.113], [3.106, 8.007, 8.798], [3.555, 4.084, 7.867], [7.282, 2.257, 9.986], [2.158, 6.06, 10.318], [8.08, 7.069, 15.389], [2.091, 2.336, 13.062], [6.264, 4.364, 6.109], [3.571, 6.848, 9.892], [9.39, 2.583, 11.238], [10.053, 5.832, 10.137], [4.898, 4.13, 8.781], [2.236, 1.642, 11.591], [6.743, 2.852, 5.659], [3.355, 4.049, 6.242], [3.581, 2.88, 13.634], [0.94, 9.397, 7.492], [4.732, 4.597, 5.553], [8.635, 9.6, 5.641], [7.397, 8.409, 9.568], [3.697, 9.177, 21.784], [9.736, 0.256, 16.182], [9.789, 5.975, 18.871], [7.682, 4.0, 19.985], [0.025, 3.805, 14.94], [6.466, 0.431, 23.544], [1.168, 9.175, 21.578], [-0.074, 2.177, 23.166], [6.465, 7.433, 23.556], [9.404, 4.577, 16.421], [6.465, 3.926, 23.55], [4.022, 3.931, 23.592], [3.758, 0.172, 18.187], [4.022, 7.425, 23.595], [3.701, 2.179, 21.779], [2.908, 1.99, 18.101], [8.06, 2.194, 18.052], [1.159, 5.658, 14.847], [5.387, 3.666, 18.867], [4.506, 6.518, 19.044], [5.171, 2.178, 23.173], [8.944, 9.177, 21.787], [6.1, 5.531, 19.43], [-0.643, 8.955, 18.686], [6.557, 2.24, 19.467], [4.024, 0.43, 23.595], [6.417, 5.686, 21.595], [5.169, 9.177, 23.176], [7.259, 7.42, 19.793], [2.632, 7.622, 15.493], [9.06, 0.32, 18.066], [-0.08, 5.678, 23.169], [1.531, 2.258, 19.455], [3.832, 7.299, 17.323], [4.977, 8.946, 18.11], [2.583, 7.427, 22.064], [5.165, 5.678, 23.176], [0.169, 3.619, 18.955], [5.326, 0.617, 19.388], [7.83, 7.429, 22.077], [5.37, 7.608, 15.951], [6.415, 9.179, 21.591], [1.153, 9.246, 19.424], [3.7, 5.68, 21.776], [9.278, 3.931, 23.597], [7.521, 9.417, 17.628], [1.219, 7.431, 23.542], [2.496, 0.309, 19.981], [8.946, 5.681, 21.783], [1.187, 5.591, 19.38], [6.487, 9.257, 19.429], [1.933, 7.424, 19.936], [2.586, 3.929, 22.061], [4.342, 5.419, 16.564], [0.209, 0.772, 19.038], [1.172, 2.18, 21.578], [2.405, 9.154, 17.824], [1.219, 3.924, 23.535], [6.135, 5.749, 15.745], [2.588, 0.428, 22.061], [7.834, 3.93, 22.076], [9.279, 0.429, 23.595], [8.948, 2.181, 21.783], [-0.076, 9.175, 23.168], [2.424, 4.053, 19.987], [7.836, 0.429, 22.073], [1.219, 0.426, 23.532], [1.887, 6.173, 17.5], [8.926, 4.166, 18.207], [1.17, 5.684, 21.582], [9.277, 7.426, 23.6], [6.421, 2.183, 21.589], [3.658, 3.086, 16.204], [1.121, 8.266, 12.9], [8.829, 7.394, 17.468], [4.045, 7.465, 11.292], [7.159, 5.578, 17.638], [1.134, 9.61, 14.825], [7.113, 4.703, 11.04], [0.121, 7.735, 16.23], [9.632, 10.201, 13.671], [5.597, 3.94, 14.809], [9.77, 9.062, 11.674], [6.056, 9.705, 15.935], [2.371, 6.322, 12.898], [6.588, 6.138, 13.733], [4.479, 5.122, 12.613], [9.28, 4.578, 11.657], [9.333, 2.264, 14.509], [7.797, 0.323, 19.915], [1.463, 3.252, 16.099], [6.114, 6.705, 11.659]]}, "notes_on_the_results": {"known_limit": "Where our DFT code holds a lanthanide's 4f shell in the core, it uses pslibrary's PAW files with an added f projector. That projector was set by agreement with VASP, so a repeat in VASP isn't wholly independent. "}, "run_times": ["melt and quench of 2 cells with the learned potential PET-MAD, 64 runs (164 atoms): 3,172 to 6,674 s each on 4 vCPUs (AMD EPYC, Intel Xeon).", "r²SCAN relaxation in our DFT code, 128 runs (164 atoms): 151 to 1,107 s each on 16 vCPUs (AMD EPYC, Intel Xeon).", "HSE06 single point in our DFT code, 4 runs (164 atoms): 592 to 872 s each on 16 vCPUs (AMD EPYC, Intel Xeon)."]}